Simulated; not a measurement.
{"formula": "PrPd3S4", "space_group": "Pm-3n", "property": "optical response and colour of a metal", "method": {"name": "r²SCAN", "program": "our DFT code", "known_error": "In our tests on 21 metals, its reflectance near 633 nm missed the measured one by 4 percentage points in the median, but by 19 to 28 in copper, TiN and AuAl₂, and in an earlier test by 38 in VN."}, "notes": ["The spectrum is that of independent particles, without local fields or spin–orbit coupling. The free electrons' damping isn't calculated, but taken as 0.1 eV. The transitions between bands are smeared by 0.1 eV, and their lifetimes, which would smooth peaks and dips, are left out.", "A reflectance is a flat surface's at normal incidence, and the colour is that of its mirror reflection in daylight. They and ε are means over polarisations. The film is free-standing and has that mean ε, and the sunlight is AM1.5G. The sphere is far smaller than the wavelength, and a value for a range is a mean over photon energy.", "The 4f electrons of Pr are held in the core, so every transition from or to them is missing.", "The lowest plasmon is taken as the first energy at which ε₁ rises through zero with an ε₂ under 2, or under 5 if that zero is sharp. The strongest peak of energy loss can lie far higher. Over 8 eV ε₁ often grazes zero, so the plasmon can be many eV wide, and another zero could have counted. Its energy hasn't been tested against measurement.", "The remaining notes are on the crystal's structure and ground state.", "Pr is calculated as trivalent, with its 4f electrons held in the core, so their moment and levels are left out. Its PAW file is pslibrary's, regenerated with an added f projector that was set by agreement with VASP."], "structure": {"cell": {"a": 6.753}, "sites": [["Pr", "2a", 0, 0, 0], ["Pd", "6c", 0.25, 0, 0.5], ["S", "8e", 0.25, 0.25, 0.25]], "relaxed_in": "r²SCAN", "starting_structure": "a calculated one from the Materials Project"}, "values": {"unscreened_plasma_energy_of_free_electrons_eV": 2.45, "lowest_plasmon_eV": 18.76, "interband_onset_eV": null, "reflectance_percent": {"450 nm": 36, "550 nm": 37, "633 nm": 44, "650 nm": 44}, "permittivity_at_633_nm": {"ε1": 7.4, "ε2": 15}, "interband_ε2": {"0.5 eV": 23, "0.75 eV": 6.8, "1 eV": 3.1, "1.25 eV": 5.4, "1.5 eV": 6.4, "2 eV": 14, "3 eV": 9.1, "5 eV": 8.5}, "colour_CIELAB": {"L*": 68, "a*": 4, "b*": 2, "C*": 4}, "sunlight_absorbed_by_an_opaque_piece_percent": 62, "daylight_through_a_10_nm_film_percent": 37, "absorption_of_a_small_sphere_in_water_um2_per_um3": {"400 to 700 nm": 15, "700 to 1350 nm": 4.1}, "mean_interband_ε2_from_800_to_2500_nm": 7.4}, "ground_state": {"method": "r²SCAN", "program": "our DFT code", "energy_above_hull_meV_per_atom": 0, "magnetic_order_without_4f_moments": "none"}, "notes_on_the_results": {"notes": ["The mean ε₁ first rises through zero at 0.88 eV, but with an ε₂ of 4.4 that is too damped to count as a plasmon. With such a loss a zero counts only if its width is under a fifth of its energy, and this one's width is 0.19 eV, which depends on the assumed damping. The lowest zero that is sharp, or has little loss, is the plasmon at 18.76 eV.", "Up to 8 eV, the mean ε₂ of the transitions between bands has local peaks of 15 at 1.9 eV and 10 at 4.7 eV. It is already over 1 at 0.3 eV, the lowest energy that is looked at, so no onset is given. A clear window, in which it stays under 1 just above the plasmon, is looked for only where the plasmon lies under 5 eV.", "Between 0.5 and 5 eV, a small sphere of it in water absorbs with its most prominent peak at 0.84 eV, where its cross-section for each volume is 16 μm² per μm³ and ε is −1.7 + 5.1i. By 5 eV that cross-section has risen further, to 45. The sphere's plasmon needs ε₁ near −3.5 and a small ε₂."]}, "run_times": {"this_property": ["Our DFT code, r²SCAN single point with independent-particle optics (16 atoms, 256 k-points, 129 empty bands): 48 min on 4 vCPUs (AMD EPYC)."]}}